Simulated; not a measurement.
{"formula": "FrNaF2", "space_group": "P4/nmm", "property": "relaxed structure and formation energy", "method": {"name": "r²SCAN", "program": "dft", "known_error": "On oxides and halides in our tests, it missed measured formation enthalpies by 0.07 eV per atom and volumes by 1% on average."}, "notes": ["A learned potential took the relaxation's first steps, and DFT finished it. No distortion of lower symmetry was looked for, except any that an order of spins or orbitals brings, so the crystal may be unstable against one.", "The values with spin–orbit coupling rest on a further run, with no atom moved. All the others leave it out.", "The hull is built from a list of measured and predicted phases of these elements, in the same method. Most of those were relaxed by a learned potential and then loosely by DFT, which in a few left the potential's cell as it was.", "A label such as F1 counts that element's sites, in the structure's order.", "The formation energy is relative to bcc Fr (a calculated form, as the solid has never been made), bcc Na and F₂ molecules.", "Our list of phases has no other structure of this formula, so none was compared.", "Nearly all the compounds of Fr from which the hull is built are copies of like elements' compounds, so a missing competing phase is likelier than usual.", "Francium has no stable isotope, so this crystal is radioactive.", "The gap of a halide in r²SCAN is typically 25 to 35% too narrow, by our tests.", "With spin–orbit coupling a gap in r²SCAN is usually too narrow, so it needn't be nearer the real one than the gap without."], "structure": {"origin_choice": 2, "cell": {"a": 4.345, "c": 8.673}, "sites": [["Fr", "2c", 0.25, 0.25, 0.3181], ["Na", "2c", 0.25, 0.25, 0.9236], ["F", "2a", 0.75, 0.25, 0], ["F", "2c", 0.25, 0.25, 0.6677]], "relaxed_in": "r²SCAN", "before_relaxation": {"source": "a guess, made by putting other elements into another crystal's structure, with its cell estimated from like compounds, by learned potentials and a fit to DFT's volumes", "space_group": "P4/nmm", "origin_choice": 2, "cell": {"a": 4.357, "c": 8.74}, "sites": [["Fr", "2c", 0.25, 0.25, 0.3185], ["Na", "2c", 0.25, 0.25, 0.9217], ["F", "2a", 0.75, 0.25, 0], ["F", "2c", 0.25, 0.25, 0.6642]]}}, "values": {"formation_energy_eV_per_atom": -2.836, "energy_above_hull_meV_per_atom": 20, "band_gap_eV": 5.8, "gap_is_direct": false, "least_direct_gap_eV": 6.04, "density_g_per_cm3": 5.76, "volume_Å3_per_atom": 20.47, "magnetic_order": "none", "formation_energy_with_spin_orbit_eV_per_atom": -2.838, "band_gap_with_spin_orbit_eV": 5.62, "least_direct_gap_with_spin_orbit_eV": 5.79, "dimensions_of_bonding": 3, "is_polar": false, "nearest_neighbours_Å": {"Na–F": 2.22, "Fr–F": 3.03}, "neighbours": {"Fr": "5 F (1 at 3.03 and 4 at 3.07 Å) [FrF₅ square pyramid; 4 more F at 3.51 Å]", "Na": "5 F (1 at 2.22 and 4 at 2.27 Å) [NaF₅ square pyramid]", "F1": "4 Na at 2.27 Å", "F2": "1 Na at 2.22 Å and 5 Fr (1 at 3.03 and 4 at 3.07 Å)"}, "shortest_distances_of_other_pairs_Å": {"Na–Na": 3.35, "Fr–Na": 3.42}, "lowest_mixture_of_other_formulas": [{"formula": "FrF", "space_group": "Fm-3m", "share_of_atoms": 0.5, "formation_energy_eV_per_atom": -2.761, "structure_is_by_analogy": true}, {"formula": "NaF", "space_group": "Fm-3m", "share_of_atoms": 0.5, "formation_energy_eV_per_atom": -2.951, "structure_is_from": "the Materials Project"}], "energy_above_that_mixture_meV_per_atom": 20}, "notes_on_the_results": {"notes": ["Through its 5 F, Na shares edges with 4 Na, and corners with 4 Na (Na–F–Na 146°). That count leaves out Fr.", "The relaxed crystal is itself among the listed phases, one built by analogy with a form of CsNaF₂.", "No moments survive from a start with parallel spins.", "The band gap is indirect, from A to Γ. The least direct gap lies at Γ."]}, "run_times": {"relaxation_and_ground_state": ["The learned potential PET-MAD, first guess at the structure, which DFT may not use (8 atoms): 13 s on 4 vCPUs (AMD EPYC).", "r²SCAN single point, 3 runs (8 atoms): from 6 s (75 k-points) to 16 s (64 k-points, spin-polarised) on 4 vCPUs (Intel Xeon), summing to 29 s.", "r²SCAN relaxation (8 atoms, 64 k-points, 7 steps): 33 s on 4 vCPUs (Intel Xeon).", "r²SCAN single point with band energies, 6 runs (8 atoms, 64 k-points): from 5 s (bands at 6 k-points) to 8 s (bands at 59 k-points) on 4 vCPUs (Intel Xeon), summing to 40 s.", "r²SCAN+SOC single point with band energies (8 atoms, 75 k-points, bands at 12 k-points): 39 s on 4 vCPUs (Intel Xeon).", "r²SCAN+SOC single point with band energies (8 atoms, 75 k-points, with a search for the band edges over many further k-points): 35 s on 16 vCPUs (AMD EPYC).", "Together these used 20 vCPU-minutes."]}}